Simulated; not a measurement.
{"step": "Ru(Me-amd)2(CO)2* → Ru(CH3NC(CH3)NCH2)(Me-amd)(CO)2* + H*", "abbreviations": {"Me-amd": "N,N'-dimethylacetamidinate, C4H9N2"}, "face": "Ru(0001)", "about": "Part of a network of reactions for the thermal atomic layer deposition of Ru on itself. The slab was cut from the crystal at rev-vdW-DF2's lattice (a = 2.711, c = 4.276 Å), and is 6.4 Å thick, with its lowest 50% of atoms held. In rev-vdW-DF2's tests of this slab with Cl, CO and an adatom, a finer k-mesh than the energies' moved an energy of adsorption by up to 0.01 eV (0.5%), a wider cell (where the site was the same) by 0.01 eV (0.6%), and more held layers by 0.07 eV (3.3%), where the percentages are of those energies' mean size.", "method": "Plane-wave PAW DFT in our DFT code. rev-vdW-DF2 made the structures and vibrations, from starts that learned potentials proposed, and r²SCAN+rVV10, optB88-vdW and RPBE are single points on those structures. optB88-vdW is close kin to rev-vdW-DF2, so their agreement shows little, and RPBE has no dispersion, so it binds large fragments too weakly. A star marks what is adsorbed. Each fragment is alone in its cell on a clean face, where a film that grows is crowded and rough. Energies are electronic, with no zero-point energy unless they say so. The slab is Ru100, with its lowest 50 atoms held, in a cell of 1.59 nm² by 27.5 Å, with a dipole correction. Its k-mesh is 2×2 shifted for structures and 3×3 shifted for energies, which are extrapolated from a Gaussian smearing of 0.2 eV. Each energy had a search for lower electronic states. rev-vdW-DF2's also tested for a magnet, and the other methods have spin only where it found one. Wavenumbers are with the slab held still, so by the reduced mass the stretch of a bond to one of its atoms is too low, by up to about half where that atom is much the lighter. Reactants and products are each at their lowest found, and apart, from runs that aren't among those timed here. For a metal complex that any cycle doses, a whole silane, H2, O2, O3 and N2O, that is only among the forms in which it lands from the gas. Free molecules and solids were relaxed in rev-vdW-DF2 too, in cells and meshes of their own, and each method has one cutoff for them and the slab. Atoms count as bonded within 1.22 times the sum of their covalent radii plus 0.1 Å, and hollows of different stacking aren't told apart.", "search": "The learned potential PET-MAD began 18 scans and 40 guesses with the bonds half made, and refined the lowest, which it also tried at 24 other places. Another learned potential climbed from 32 copies of the lowest tops. A second search began from a low pose of Ru(Me-amd)2(CO)2* that DFT had relaxed. DFT tried 6 of the lowest paths, and a lower one may exist. Moves between sites and conformers are taken to be faster than the step. One calculator jumped between all these structures, which is the likely cause of any warning on its trajectory's energy.", "known_errors": ["Against 15 barriers of small molecules on Ru, Rh, Ir and NiAl, derived from measurements (three are those of functionals that match molecular beams, one of them RPBE), the mean absolute error was 0.41 eV (46% of the mean size) in rev-vdW-DF2, 0.50 (55%) in r²SCAN+rVV10, 0.35 (39%) in optB88-vdW and 0.16 (18%) in RPBE. On average rev-vdW-DF2 put the 7 from the gas 0.56 eV (77%) too low, the 5 splittings on the surface 0.29 eV (31%) too low and the 3 recombinations 0.28 eV (22%) too high. In rev-vdW-DF2, 29 differences between them of over 0.2 eV (0.87 on average) were 58% off, and 86% had the right sign. So rev-vdW-DF2 missed our pass mark (0.2 eV and 25%, with differences under 50% off and 85% right in sign). RPBE met it. Trends between faces are barely tested. No measured case had a halogen, a precursor or a large ligand, or was on Mo or a silicide.", "In all 26 whole reactions that were checked against tabulated enthalpies (of metal halides, carbonyls and RuO₄), all four methods put the way from the gaseous precursor to the film too far uphill, by a mean 1.6 to 1.9 eV a molecule (47% to 57% of the mean size). Their spread doesn't show this error, and how it's shared among the steps is unknown.", "A random 162 steps were searched again on PET-MAD alone, about three times as hard and from another seed. In rev-vdW-DF2 its top was over 0.1 eV lower (about 14% of a typical barrier) in 24, and that much higher in 11. Only 10 of the lower ones were converged saddles that lead to the products, and those were at most 0.5 eV lower.", "As a test of the program alone, VASP made r²SCAN+rVV10 single points on the same structures for 1099 steps of smaller fragments without spin. Its barriers differed from our DFT code's by a mean 0.004 eV (0.6% of their mean size), and by at most 0.03."], "outcome": "The top is a saddle that was converged on DFT's forces, with a negative curvature along its mode. DFT relaxations from its two sides gave the structures before and after it. Those could stop at 0.05 eV/Å, so either may be a shelf and no true minimum.", "top_above_the_reactants_eV": {"rev-vdW-DF2": 0.41, "r²SCAN+rVV10": 0.45, "optB88-vdW": 0.49, "RPBE": 0.46, "range": "0.08 eV, 18% of their mean size (0.08 eV without RPBE)"}, "top_above_the_free_molecule_eV": {"rev-vdW-DF2": -4.31, "r²SCAN+rVV10": -5.08, "optB88-vdW": -4.12, "RPBE": -0.32, "range": "4.76 eV, 138% of their mean size (0.96 eV without RPBE)", "signs": "agree"}, "reaction_energy_eV": {"rev-vdW-DF2": -0.48, "r²SCAN+rVV10": -0.49, "optB88-vdW": -0.4, "RPBE": -0.42, "range": "0.09 eV, 20% of their mean size (0.09 eV without RPBE)", "signs": "agree"}, "rates": {"about": "By transition-state theory, at kT/h over the highest in free energy of the top and the two sides, with no tunnelling, diffusion or count of equivalent paths. Where two fragments meet, a constant is per site, and is to be multiplied by both coverages. The adsorbate's atoms vibrate harmonically on a rigid slab, with imaginary modes and those under 50 cm⁻¹ raised to that, which understates the entropy of what is loosely bound.", "°C": [200, 300, 400], "forward": {"rev-vdW-DF2_zero_point_change_to_the_top_eV": -0.13, "rev-vdW-DF2_prefactor_over_the_top_at_300_°C_per_s": "7.6e+12", "log10_rate_constant_per_s": {"rev-vdW-DF2": [9.9, 10.5, 10.9], "r²SCAN+rVV10": [9.4, 10.1, 10.6], "optB88-vdW": [9.0, 9.7, 10.3], "RPBE": [9.3, 10.0, 10.5], "range": [0.9, 0.8, 0.6], "range_without_RPBE": [0.9, 0.8, 0.6]}}, "backward": {"rev-vdW-DF2_zero_point_change_to_the_top_eV": 0.0, "rev-vdW-DF2_prefactor_over_the_top_at_300_°C_per_s": "2.2e+13", "log10_rate_constant_per_s": {"rev-vdW-DF2": [3.8, 5.5, 6.7], "r²SCAN+rVV10": [3.3, 5.1, 6.4], "optB88-vdW": [3.8, 5.5, 6.7], "RPBE": [3.9, 5.6, 6.8], "range": [0.6, 0.5, 0.4], "range_without_RPBE": [0.5, 0.4, 0.3]}}, "from_the_gas": {"about": "Of an ideal gas that is trapped at every collision, and then either leaves or takes this step, on 15 sites a nm².", "collisions_per_site_and_s_at_10_Pa": [4500.0, 4100.0, 3700.0], "log10_chance_per_collision": {"rev-vdW-DF2": [0.0, 0.0, 0.0], "r²SCAN+rVV10": [0.0, 0.0, 0.0], "optB88-vdW": [0.0, 0.0, 0.0], "RPBE": [-7.3, -8.0, -8.5], "range": [7.3, 8.0, 8.5], "range_without_RPBE": [0.0, 0.0, 0.0]}}}, "in_rev-vdW-DF2": {"apart": {"Ru(Me-amd)2(CO)2*": "Ru to 2 Ru; N to 1 Ru (×3); H to 1 Ru; N to 2 Ru; C to 1 Ru", "Ru(CH3NC(CH3)NCH2)(Me-amd)(CO)2*": "Ru to 2 Ru; C to 1 Ru (×2); N to 2 Ru; N to 1 Ru (×3)", "H*": "H to 3 Ru"}, "along_the_path": {"before": {"eV_against_the_top_on_the_structures_mesh": -0.41, "parting_C17–H20_Å": 1.12, "bonded": "Ru to 2 Ru; N to 1 Ru (×3); H to 1 Ru; N to 2 Ru; C to 1 Ru"}, "top": {"eV_against_the_top_on_the_structures_mesh": 0.0, "parting_C17–H20_Å": 1.45, "bonded": "Ru to 2 Ru; N to 1 Ru (×3); C to 1 Ru (×2); H to 1 Ru; N to 2 Ru"}, "after": {"eV_against_the_top_on_the_structures_mesh": -0.79, "parting_C17–H20_Å": 2.58, "bonded": "Ru to 2 Ru; N to 1 Ru (×3); C to 1 Ru (×2); H to 3 Ru; N to 2 Ru"}}, "at_the_top": {"bonds_to_the_slab_Å": {"Ru1–Ru(s)": [2.76, 2.78], "N6–Ru(s)": [2.13], "N12–Ru(s)": [2.16], "C17–Ru(s)": [2.27], "H20–Ru(s)": [1.66], "N21–Ru(s)": [2.13, 2.18], "N27–Ru(s)": [2.15], "C34–Ru(s)": [2.01]}, "own_bonds_Å": {"C2–N6": 1.47, "N6–C7": 1.32, "C7–C8": 1.51, "Ru1–N12": 2.21, "C7–N12": 1.4, "N12–C13": 1.48, "C17–N21": 1.47, "Ru1–C22": 2.15, "N21–C22": 1.42, "C22–C23": 1.5, "Ru1–N27": 2.16, "C22–N27": 1.39, "N27–C28": 1.47, "Ru1–C32": 1.86, "C32–O33": 1.17, "Ru1–C34": 2.04, "C34–O35": 1.2}, "bader_charge_e": -0.99, "bader_charges_e": {"Ru1": 0.71, "C2": 0.3, "N6": -1.09, "C7": 0.93, "C8": 0.01, "N12": -1.02, "C13": 0.3, "C17": 0.18, "N21": -0.98, "C22": 0.65, "C23": 0.04, "N27": -1.0, "C28": 0.31, "C32": 0.84, "O33": -1.14, "C34": 0.68, "O35": -1.12}, "work_function_eV": {"clean": 5.29, "with_it": 4.21}, "d_band_centre_of_the_bonded_atoms_when_clean_eV": -1.46, "largest_move_of_a_slab_atom_Å": 0.09, "wavenumbers_cm-1": "860i 50 58 70 86 95 104 109 126 131 145 148 163 180 192 200 212 219 222 229 233 253 257 275 289 312 341 347 360 392 393 398 402 422 441 461 480 494 512 526 531 538 541 546 603 657 784 793 868 918 935 990 992 1004 1007 1065 1072 1076 1080 1086 1089 1106 1112 1195 1204 1216 1257 1303 1352 1356 1363 1382 1391 1396 1398 1403 1411 1417 1420 1424 1436 1446 1447 1452 1501 1656 1902 1918 2866 2892 2913 2921 2927 2936 2945 2957 2975 2983 2986 2991 2999 3018 3025 3069 3097", "structure_Å": "Ru1 0.00 0.00 2.41; C2 -3.68 2.71 2.90; H3 -4.52 2.27 2.34; H4 -3.68 2.28 3.91; H5 -3.88 3.80 2.97; N6 -2.43 2.45 2.17; C7 -1.29 2.57 2.82; C8 -1.23 3.18 4.19; H9 -0.69 2.55 4.90; H10 -0.68 4.14 4.12; H11 -2.21 3.41 4.60; N12 -0.09 2.20 2.21; C13 1.11 2.81 2.83; H14 2.01 2.40 2.34; H15 1.20 2.58 3.90; H16 1.12 3.91 2.68; C17 -3.51 -0.64 2.19; H18 -3.28 0.20 2.85; H19 -4.14 -1.38 2.71; H20 -4.67 0.00 1.59; N21 -2.28 -1.28 1.71; C22 -1.33 -1.67 2.70; C23 -1.88 -2.15 4.01; H24 -2.41 -3.11 3.85; H25 -1.09 -2.31 4.75; H26 -2.59 -1.44 4.44; N27 -0.14 -2.15 2.17; C28 0.71 -2.99 3.03; H29 0.81 -2.58 4.05; H30 1.71 -3.04 2.58; H31 0.29 -4.01 3.06; C32 0.30 0.09 4.25; O33 0.50 0.15 5.40; C34 1.99 -0.21 1.98; O35 2.99 -0.36 2.64; Ru(s) -1.41 -0.19 0.03; Ru(s) 1.43 -0.13 0.06; Ru(s) -2.68 2.26 0.06; Ru(s) 0.01 2.23 0.05; Ru(s) -4.08 -0.16 0.04; Ru(s) -2.70 -2.48 0.01; Ru(s) 0.02 -2.49 0.05"}}, "notes": ["Whatever has over nine atoms other than H is in a wider cell than the rest. Each energy is taken against its own cell's clean slab."], "run_times": ["a search for a fragment's poses with the learned potential PET-MAD (135 atoms): 962 s on 16 vCPUs (AMD EPYC).", "a search for a step's saddles with the learned potential PET-MAD, 2 runs (135 atoms): 1,655 to 2,002 s each on 16 vCPUs (AMD EPYC, Intel Xeon).", "rev-vdW-DF2 search for a saddle and its ends in our DFT code, with the learned potential PET-MAD choosing the steps, 3 runs (135 atoms): 1,545 to 2,967 s each on 16 vCPUs (AMD EPYC).", "rev-vdW-DF2 relaxation of a slab in our DFT code (100 atoms): 82 s on 16 vCPUs (AMD EPYC).", "rev-vdW-DF2 single point on a slab in our DFT code, with a search for lower electronic states, 3 runs (100 to 135 atoms): 43 to 2,823 s each on 16 vCPUs (AMD EPYC, Intel Xeon).", "r²SCAN+rVV10 single point on a slab in our DFT code, with a search for lower electronic states, 2 runs (100 to 135 atoms): 330 to 771 s each on 16 vCPUs (AMD EPYC).", "optB88-vdW single point on a slab in our DFT code, with a search for lower electronic states, 2 runs (100 to 135 atoms): 94 to 294 s each on 16 vCPUs (AMD EPYC, Intel Xeon).", "RPBE single point on a slab in our DFT code, with a search for lower electronic states, 2 runs (100 to 135 atoms): 73 to 121 s each on 16 vCPUs (AMD EPYC, Intel Xeon).", "searches for saddles and their ends with a learned potential, and not DFT (135 atoms): 34 s on one shared H100.", "rev-vdW-DF2 force constants of an adsorbate by finite differences in our DFT code, 6 runs (135 atoms): 1,332 to 3,253 s each on 16 vCPUs (AMD EPYC, Intel Xeon)."]}